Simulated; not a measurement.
{"formula": "Rb2SrCdF6", "space_group": "Fm-3m", "property": "refractive index and optical absorption", "method": {"name": "r²SCAN by independent particles, moved to HSE06's gap, without excitons, local fields, phonons or spin–orbit coupling", "program": "dft", "known_error": "In our tests on 54 crystals with direct gaps over 1.2 eV, it missed the refractive index measured below the gap by 3% on average, while Abbe numbers were about a quarter too high, and absorption near the edge was often only half the measured."}, "notes": ["The onsets rest on HSE06's gap, which is too narrow in such halides, and leave out excitons, which lower a real edge and so take back part of that error. In our tests on five, that gap lay from 1.5 eV under the measured edge of absorption to 0.3 above it.", "Coordinates of k are in the reciprocal axes of the conventional cell.", "The remaining notes are on the crystal's structure and ground state.", "The gap of a halide in r²SCAN is typically 25 to 35% too narrow, by our tests."], "values": {"refractive_index_at_long_wavelengths": 1.45, "electronic_permittivity": 2.1, "refractive_index_at_589_nm": 1.46, "abbe_number": 88, "onset_of_direct_absorption_at_1_per_μm_eV": 7.33, "onset_above_band_gap_eV": 0.56, "onset_of_direct_absorption_at_10_per_μm_eV": 8.34, "direct_absorption_at_589_nm_per_μm": 0, "efficiency_of_an_ideal_solar_cell_0.5_μm_thick_by_direct_absorption_percent": 0.0}, "structure": {"cell": {"a": 9.131}, "sites": [["Rb", "8c", 0.25, 0.25, 0.25], ["Sr", "4a", 0, 0, 0], ["Cd", "4b", 0.5, 0.5, 0.5], ["F", "24e", 0.2578, 0, 0]], "relaxed_in": "r²SCAN", "starting_structure": "a calculated one from the Alexandria database"}, "ground_state": {"method": "r²SCAN", "program": "dft", "energy_above_hull_meV_per_atom": 42, "magnetic_order": "none"}, "notes_on_the_results": {"notes": ["Every transition is moved up by 1.31 eV, which makes the least direct gap 7.30 eV, as in HSE06. The band gap in HSE06 is 6.77 eV, and without phonons nothing is absorbed between the two.", "The transition across r²SCAN's least direct gap, at a point near k = (0.18, 0, 0), is weak: its Kane energy 2|p|²/m is 0.19 eV, as a mean over polarisations. The first transition at that point whose mean Kane energy is 1 eV or more lies 0.69 eV higher.", "Up to 14 eV, the mean ε₂, smoothed by 0.1 eV, has peaks of 1.4 at 9.6 eV, 1.5 at 10.8 eV and 2.6 at 12.0 eV."]}, "run_times": {"this_property": ["HSE06 single point with band energies (10 atoms, 3×3×3 k-mesh, bands at 4 k-points): 4 s on 16 vCPUs (AMD EPYC).", "r²SCAN single point with independent-particle optics (10 atoms, 5×5×5 k-mesh, 91 bands, k·p interpolation between the k-points): 39 s on 4 vCPUs (Intel Xeon).", "r²SCAN single point with independent-particle optics (10 atoms, 5×5×5 k-mesh, 1 k-point for the optics, 30 empty bands): 10 s on 4 vCPUs (Intel Xeon).", "Together these used 4.3 vCPU-minutes."]}}